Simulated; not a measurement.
{"formula": "HfRhBi", "space_group": "F-43m", "property": "lattice thermal conductivity", "of": {"temperature_K": 600}, "method": {"name": "the phonons' Boltzmann equation with three-phonon, four-phonon and isotope scattering, and wave-like tunnelling between branches, on forces from r²SCAN", "program": "The DFT code, phono3py 4.13 and FourPhonon 1.3, with our own scripts for the force constants", "known_error": "In our test of r²SCAN near 300 K on 44 crystals that are bonded in three dimensions, it lay typically 13% above single crystals' measured values and 50% above polycrystals', and one in ten was off by a factor of 2."}, "notes": ["The crystal is taken as perfectly ordered, and any mixing of its elements on one kind of site, as in a solid solution, would usually lower the conductivity, and greatly if their masses differ widely.", "The conductivity is a mean over directions, for the perfect lattice as it is at 0 K, whether or not that survives to this temperature.", "The force constants were fitted to the forces in 78 randomly displaced supercells, with Born charges found by perturbation theory with r²SCAN.", "The strongest bonds set the cubic forces' share, which says little of a loosely held atom.", "The carriers' medians are weighted by the heat that each mode carries, and that of the free path needn't be the product of the other two. These medians follow whichever modes still carry the heat, so more scattering can raise them.", "Branches are counted from the lowest at each wavevector.", "The phonons' mesh has 4,913 wavevectors, and a listed mode's share of the heat is that of all its equivalent wavevectors together. The modes nearest Γ also stand for the longer waves that the mesh misses, so their shares, and those of the lowest frequencies, depend on the mesh.", "Tunnelling between branches is in the conductivity, and is left out of the shares of the heat and of the medians.", "The grains' walls are taken to scatter every phonon.", "Wavevectors q are in the reciprocal axes of the conventional cell.", "The vibrations are calculated without spin–orbit coupling, which can shift them with such heavy atoms.", "The remaining notes are on the crystal's structure and ground state.", "The ground state's two gaps alone don't show whether spin–orbit coupling has inverted the bands.", "Without spin–orbit coupling, the gap in r²SCAN of a compound of Pb, Bi or Po can be far wider than the real one, as it is in PbTe and Bi₂Te₃."], "values": {"conductivity_W_per_m_K": 5.7, "isotopically_pure_conductivity_W_per_m_K": 5.8, "conductivity_in_100_nm_grains_W_per_m_K": 4.0, "frequency_below_which_heat_is_carried_in_100_nm_grains_cm-1": {"50%": 71, "90%": 128}, "percent_of_heat_by_the_lowest_three_branches_in_100_nm_grains": 81, "lattice_thermal_diffusivity_mm2_per_s": 3.0, "isochoric_heat_capacity_MJ_per_m3_K": 1.9, "heat_carriers": {"median_free_path_nm": 25, "median_speed_km_per_s": 2.1, "median_lifetime_ps": 9.2, "percent_of_heat_capacity_that_carries_half_the_heat": 2.4}, "frequency_below_which_heat_is_carried_cm-1": {"50%": 57, "90%": 122}, "percent_of_heat_by_frequency_cm-1": {"0 to 20": 7, "20 to 40": 28, "40 to 60": 17, "60 to 80": 19, "80 to 100": 11, "100 to 120": 7, "120 to 140": 7, "over 140": 4}, "percent_of_heat_by_branch": {"1": 23, "2": 28, "3": 34, "4": 6, "5": 3, "6": 4, "7 to 9": 1}, "modes_that_carry_the_most_heat": [{"branch": 3, "at": "q = (1/17, 1/17, 1/17)", "equivalent_wavevectors": 8, "frequency_cm-1": 22, "speed_km_per_s": 4.1, "lifetime_ps": 86, "percent_of_heat": 4.8}, {"branch": 3, "at": "q = (2/17, 0, 0)", "equivalent_wavevectors": 6, "frequency_cm-1": 25, "speed_km_per_s": 4.1, "lifetime_ps": 91, "percent_of_heat": 3.6}, {"branch": 3, "at": "q = (2/17, 2/17, 0)", "equivalent_wavevectors": 12, "frequency_cm-1": 36, "speed_km_per_s": 4.0, "lifetime_ps": 40, "percent_of_heat": 2.5}, {"branch": 3, "at": "q = (3/17, 1/17, 1/17)", "equivalent_wavevectors": 24, "frequency_cm-1": 42, "speed_km_per_s": 4.0, "lifetime_ps": 19, "percent_of_heat": 2.1}, {"branch": 1, "at": "q = (1/17, 1/17, 1/17)", "equivalent_wavevectors": 8, "frequency_cm-1": 11, "speed_km_per_s": 2.1, "lifetime_ps": 110, "percent_of_heat": 1.6}, {"branch": 2, "at": "q = (1/17, 1/17, 1/17)", "equivalent_wavevectors": 8, "frequency_cm-1": 11, "speed_km_per_s": 2.1, "lifetime_ps": 110, "percent_of_heat": 1.6}, {"branch": 2, "at": "q = (3/17, 1/17, 1/17)", "equivalent_wavevectors": 24, "frequency_cm-1": 22, "speed_km_per_s": 2.1, "lifetime_ps": 47, "percent_of_heat": 1.5}, {"branch": 3, "at": "q = (5/17, 3/17, 1/17)", "equivalent_wavevectors": 48, "frequency_cm-1": 72, "speed_km_per_s": 3.6, "lifetime_ps": 8.6, "percent_of_heat": 1.4}], "heat_capacity_weighted_anharmonic_linewidth_percent_of_frequency": 1.5, "cubic_forces_at_classical_thermal_displacements_percent_of_harmonic": 19, "four_phonon_percent_of_heat_carrying_phonons_scattering": 7, "tunnelling_percent_of_conductivity": 1}, "structure": {"cell": {"a": 6.379}, "sites": [["Hf", "4a", 0, 0, 0], ["Rh", "4c", 0.25, 0.25, 0.25], ["Bi", "4b", 0.5, 0.5, 0.5]], "relaxed_in": "r²SCAN", "starting_structure": "a calculated one, made by putting other elements into a structure from the Materials Project or the Crystallography Open Database and relaxing it with the learned potential PET-OMat"}, "ground_state": {"method": "r²SCAN", "program": "dft", "energy_above_hull_meV_per_atom": 0, "magnetic_order": "none"}, "notes_on_the_results": {"notes": ["The conductivity would be 8% higher without four-phonon scattering, and 2% lower in the relaxation-time approximation.", "Our own correction for the longest sound waves, which phono3py's mesh samples poorly, gives 7% of the conductivity.", "By the fitted force constants, the lowest optical mode at Γ is 136 cm⁻¹, with 56% of its kinetic energy on Hf and 44% on Bi; and the lowest mode of the waves that double the cell, at X, is 78 cm⁻¹, moving the atoms mostly across the wavevector, with 63% of its kinetic energy on Bi, 23% on Hf and 14% on Rh. A mode can be low because its atoms are heavy, so these shares needn't show which atom is held most loosely.", "A separate calculation of its harmonic spectrum, by frozen waves, found no imaginary mode at its own wavevectors."]}, "run_times": {"this_property": ["Drawing of randomly displaced supercells: 1 s on 4 vCPUs (AMD EPYC).", "r²SCAN single point, 74 runs: from 26 s (18 atoms, 18 k-points) to 49 s (27 atoms, 18 k-points) on 4 vCPUs (AMD EPYC), summing to 45 min.", "r²SCAN single point, 8 runs (30 atoms): from 13 s (16 k-points) to 32 s (30 k-points) on 16 vCPUs (AMD EPYC), summing to 2.7 min.", "r²SCAN DFPT permittivity and Born charges with their ground state (3 atoms, 8×8×8 k-mesh, 12×12×12 k-mesh for the density and further k-points of its own for the field's response): 39 s on 4 vCPUs (AMD EPYC).", "phono3py and FourPhonon, phonon Boltzmann transport with three-phonon scattering and randomly sampled four-phonon processes, after a fit of force constants to given forces (3 atoms, 4,913 three-phonon q-points): 76 s on 16 vCPUs (Intel Xeon).", "Together these used 4.1 vCPU-hours."]}}